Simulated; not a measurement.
{"formula": "K3Ce3MgSe8", "space_group": "R-3m", "property": "orbital make-up of the electronic states", "method": {"name": "r²SCAN+rVV10, with Löwdin's projections of the states", "program": "our DFT code", "known_error": "In our tests on 61 crystals, our DFT code and VASP agreed within 0.05 eV on a centre and 1 point on a share nine times in ten, but another choice of orbitals often changes a share by 10 to 60% of itself, and typically moves a centre by 0.1 eV, or by 0.3 for an early metal's d and 0.7 for a metal's p."}, "notes": ["Our DFT code projects the states on free atoms' orbitals, made orthogonal by Löwdin's method, and our own script averages over energy, so counts and shares are approximate.", "A shell's centre is the mean energy of the middle 80% of its filled states, over all its element's atoms, and its marks are the means around their 10% and 90% points. Its count includes its share of the bonds, so a formally empty shell has one too.", "Energies are from the Fermi level, and states are counted down to −12 eV, or −17 for K 3p, Ce 5d and Se 4p. A shell may have gaps between its marks, so its centre is a mean and needn't be a level. Weight in a distant band can pull a mark far out, and the centre too.", "Densities of states are of both spins, and are converged to about 5%, except beside narrow peaks and in dips. Those at the Fermi level are averaged over about 0.1 eV, so beside a steep edge they take in its tail.", "The empty d shell of K isn't projected on, though those of Ca, Sr and Ba are. So the other atoms' figures take in part of that weight, and can read up to about a fifth higher than they would beside one of those three.", "Most metals' empty p shells aren't projected on, so their neighbours' counts and shares take in part of that weight.", "The d shell of Ce is wide enough to take in part of the neighbours' states, so its weight in the filled states and at the Fermi level can be too high.", "These states are calculated without spin–orbit coupling, which would split Ce 4f and Se 4p.", "The remaining notes are on the crystal's structure and ground state.", "r²SCAN leaves the 4f electron of trivalent Ce at the Fermi level, which can make an insulator a metal. A partly filled 4f shell has several states in r²SCAN, and a calculation can end in one that is up to 0.1 eV per atom above the lowest.", "r²SCAN+rVV10 can give a metal moments that are too large, or that the real one lacks, and can choose the wrong order."], "caution": "The crystal's structure or ground state is in some doubt; see the notes after the results.", "structure": {"cell": {"a": 8.382, "c": 22.835}, "sites": [["K", "9d", 0.5, 0, 0.5], ["Ce", "9e", 0.5, 0, 0], ["Mg", "3a", 0, 0, 0], ["Se", "6c", 0, 0, 0.2624], ["Se", "18h", 0.164, 0.836, 0.0666]], "relaxed_in": "r²SCAN+rVV10", "starting_structure": "a calculated one from the Alexandria database"}, "values": {"filled_shells": {"K 3p": {"electrons_per_atom": 6.0, "centre_eV": -13.78, "lower_mark_eV": -13.9, "upper_mark_eV": -13.6}, "Ce 5d": {"electrons_per_atom": 2.0, "centre_eV": null, "lower_mark_eV": null, "upper_mark_eV": -1.7}, "Ce 4f": {"electrons_per_atom": 1.0, "centre_eV": -0.94, "lower_mark_eV": -2.1, "upper_mark_eV": 0.0}, "Se 4p": {"electrons_per_atom": 4.8, "centre_eV": -2.04, "lower_mark_eV": -3.2, "upper_mark_eV": -1.0}}, "states_at_the_fermi_level_per_eV_per_atom": 0.94, "mean_states_per_eV_per_atom_in_ranges_from_the_fermi_level": {"−1.5 to 0 eV": 0.7, "−0.3 to 0 eV": 0.22, "0 to 0.3 eV": 0.44, "0 to 1.5 eV": 1.82}, "shares_at_the_fermi_level_percent": {"Ce 4f": 99}, "states_at_the_fermi_level_per_eV_per_atom_of_its_element": {"Ce 5d": 0.007, "Ce 4f": 4.65, "Se 4p": 0.005}}, "ground_state": {"method": "r²SCAN+rVV10", "program": "our DFT code", "energy_above_hull_meV_per_atom": 67, "magnetic_order": "ferromagnetic", "kind_of_order_is_decided_in_this_method": false}, "notes_on_the_results": {"notes": ["Part of Ce 5d lies far down, among the s bands, which pull its lower mark down to −11.5 eV, and can pull its centre too, which comes out at −3.40 eV, so neither is given as a value.", "Within 1.5 eV of the Fermi level the density of states, per eV and atom and averaged over about 0.1 eV, is highest (5.24) at +0.90 eV. It stays above half of that from +0.78 to +1.18 eV. Unaveraged, it is under 0.002, as in a gap or a very light band, from about −0.72 to −0.07 eV.", "The remaining notes are on the crystal's structure and ground state.", "The magnetic order is undecided, since the lowest states are too close to rank with confidence.", "The ground state's Fermi level lies less than 0.1 eV above a gap of about 0.7 eV, with 1 electron between them for every 15 atoms, and less than 0.1 eV below a gap of about 0.4 eV, with 2 holes between them for every 15 atoms."]}, "run_times": {"this_property": ["Our DFT code, r²SCAN+rVV10 single point with density of states (15 atoms, 5×5×5 k-mesh, 10×10×10 k-mesh for the density of states, spin-polarised): 3.8 min on 16 vCPUs (Intel Xeon)."]}}